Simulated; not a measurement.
{"series": "Core levels after a step on hydroxylated anatase TiO₂(001), with 4.7 terminal OH per nm²: H₂O replaces one NMe₂ of grafted Ti(NMe₂)₄", "what_changes": "the number of ligands lost to the surface before", "about": "These values are gathered from the members' own records, and the series may have further members that aren't given here. A pair of members is compared in the methods that have both. The methods disagree on it if two put it in opposite orders, each by more than any stated margin, and it's otherwise too close to tell if one is within that margin. Signs are counted likewise. A percentage is null where the mean size is within the margin. Agreement between methods doesn't show that they're right.", "quantities": [{"quantity": "Ti 2p3/2 binding energy from the clean face's vacuum level, in eV", "methods_and_checks": ["Plane-wave PAW DFT in VASP 6.6.1, as the difference of total energies with and without a core hole, corrected on a surface for the hole's periodic images. Each functional takes the same structure, which r²SCAN+rVV10 in our DFT code relaxed, mostly from a learned potential's proposal. Each element's binding energies are tied to one measured line, so the functionals' agreement on their size shows little, and it's their changes between members that test them. The runs have a frozen core, and on our test molecules r²SCAN's 2p shifts of Al, Si, P and S were on average 6 to 7% larger than all-electron PySCF's, by up to 0.6 eV, and some metals' were off by as large a share or more. A small shift whose initial- and final-state parts nearly cancel can be off by a larger one. A member with unlike atoms of an element gives the sort that its note names. Unless the quantity names an element, that atom can be of another element from one member to the next, as the one that binds comes first. Outside metals each face has its own zero, its vacuum level, so a change of binding energy between faces includes that of their potentials, and spectra wouldn't show it as it stands. Members can differ in their site and coverage, and their own records have the known errors."], "members": [{"member": "1", "note": "2p3/2 of Ti in C4H13N2OTi, bonded to 2 N and O, and to 2 O of the surface; its sort is unchecked against measurements", "r²SCAN": 461.74, "HSE06": 461.75, "PBEsol": 461.45}, {"member": "2", "note": "2p3/2 of Ti in C2H8NOTi, bonded to O and N, and to 2 O of the surface; its own record has a doubt; its sort is unchecked against measurements. Its energy was slow to settle, probably as electrons drifted into a level that the hole pulls down, so every functional's value may include some or all of that transfer.", "HSE06": 463.46, "PBEsol": 462.86}]}, {"quantity": "O 1s binding energy from the clean face's vacuum level, in eV", "methods_and_checks": ["Plane-wave PAW DFT in VASP 6.6.1, as the difference of total energies with and without a core hole, corrected on a surface for the hole's periodic images. Each functional takes the same structure, which r²SCAN+rVV10 in our DFT code relaxed, mostly from a learned potential's proposal. Each element's binding energies are tied to one measured line, so the functionals' agreement on their size shows little, and it's their changes between members that test them. The runs have a frozen core, and on our test molecules r²SCAN's 2p shifts of Al, Si, P and S were on average 6 to 7% larger than all-electron PySCF's, by up to 0.6 eV, and some metals' were off by as large a share or more. A small shift whose initial- and final-state parts nearly cancel can be off by a larger one. A member with unlike atoms of an element gives the sort that its note names. Unless the quantity names an element, that atom can be of another element from one member to the next, as the one that binds comes first. Outside metals each face has its own zero, its vacuum level, so a change of binding energy between faces includes that of their potentials, and spectra wouldn't show it as it stands. Members can differ in their site and coverage, and their own records have the known errors."], "members": [{"member": "1", "note": "1s of O in C4H13N2OTi, bonded to H and Ti; its sort is unchecked against measurements", "r²SCAN": 536.91, "HSE06": 536.89, "PBEsol": 536.92}, {"member": "2", "note": "1s of O in C2H8NOTi, bonded to H and Ti; its own record has a doubt; its sort is unchecked against measurements", "r²SCAN": 537.6, "HSE06": 537.66, "PBEsol": 537.54}], "agreement": {"margin": 0.1, "all methods": {"on_each_member's_sign": {"agree": 2, "disagree": 0}, "on_each_pair's_order": {"agree": 1, "disagree": 0}}, "HSE06 against r²SCAN": {"on_each_member's_sign": {"agree": 2, "disagree": 0}, "on_each_pair's_order": {"agree": 1, "disagree": 0}, "mean_difference": 0.02, "mean_absolute_difference_as_percent_of_the_mean_size": 0.0, "mean_absolute_difference_in_changes_between_members_as_percent_of_their_mean_size": 11.6}, "PBEsol against r²SCAN": {"on_each_member's_sign": {"agree": 2, "disagree": 0}, "on_each_pair's_order": {"agree": 1, "disagree": 0}, "mean_difference": -0.025, "mean_absolute_difference_as_percent_of_the_mean_size": 0.0, "mean_absolute_difference_in_changes_between_members_as_percent_of_their_mean_size": 10.1}}}, {"quantity": "N 1s binding energy from the clean face's vacuum level, in eV", "methods_and_checks": ["Plane-wave PAW DFT in VASP 6.6.1, as the difference of total energies with and without a core hole, corrected on a surface for the hole's periodic images. Each functional takes the same structure, which r²SCAN+rVV10 in our DFT code relaxed, mostly from a learned potential's proposal. Each element's binding energies are tied to one measured line, so the functionals' agreement on their size shows little, and it's their changes between members that test them. The runs have a frozen core, and on our test molecules r²SCAN's 2p shifts of Al, Si, P and S were on average 6 to 7% larger than all-electron PySCF's, by up to 0.6 eV, and some metals' were off by as large a share or more. A small shift whose initial- and final-state parts nearly cancel can be off by a larger one. A member with unlike atoms of an element gives the sort that its note names. Unless the quantity names an element, that atom can be of another element from one member to the next, as the one that binds comes first. Outside metals each face has its own zero, its vacuum level, so a change of binding energy between faces includes that of their potentials, and spectra wouldn't show it as it stands. Members can differ in their site and coverage, and their own records have the known errors."], "members": [{"member": "1", "note": "1s of N in C4H13N2OTi, bonded to 2 C and Ti; its sort is unchecked against measurements", "r²SCAN": 402.86, "HSE06": 402.92, "PBEsol": 403.06}, {"member": "2", "note": "1s of N in C2H8NOTi, bonded to H, 2 C and Ti; its own record has a doubt; its sort is unchecked against measurements", "r²SCAN": 406.03, "HSE06": 406.22, "PBEsol": 406.05}], "agreement": {"margin": 0.1, "all methods": {"on_each_member's_sign": {"agree": 2, "disagree": 0}, "on_each_pair's_order": {"agree": 1, "disagree": 0}}, "HSE06 against r²SCAN": {"on_each_member's_sign": {"agree": 2, "disagree": 0}, "on_each_pair's_order": {"agree": 1, "disagree": 0}, "mean_difference": 0.125, "mean_absolute_difference_as_percent_of_the_mean_size": 0.0, "mean_absolute_difference_in_changes_between_members_as_percent_of_their_mean_size": 4.1}, "PBEsol against r²SCAN": {"on_each_member's_sign": {"agree": 2, "disagree": 0}, "on_each_pair's_order": {"agree": 1, "disagree": 0}, "mean_difference": 0.11, "mean_absolute_difference_as_percent_of_the_mean_size": 0.0, "mean_absolute_difference_in_changes_between_members_as_percent_of_their_mean_size": 5.7}}}, {"quantity": "C 1s binding energy from the clean face's vacuum level, in eV", "methods_and_checks": ["Plane-wave PAW DFT in VASP 6.6.1, as the difference of total energies with and without a core hole, corrected on a surface for the hole's periodic images. Each functional takes the same structure, which r²SCAN+rVV10 in our DFT code relaxed, mostly from a learned potential's proposal. Each element's binding energies are tied to one measured line, so the functionals' agreement on their size shows little, and it's their changes between members that test them. The runs have a frozen core, and on our test molecules r²SCAN's 2p shifts of Al, Si, P and S were on average 6 to 7% larger than all-electron PySCF's, by up to 0.6 eV, and some metals' were off by as large a share or more. A small shift whose initial- and final-state parts nearly cancel can be off by a larger one. A member with unlike atoms of an element gives the sort that its note names. Unless the quantity names an element, that atom can be of another element from one member to the next, as the one that binds comes first. Outside metals each face has its own zero, its vacuum level, so a change of binding energy between faces includes that of their potentials, and spectra wouldn't show it as it stands. Members can differ in their site and coverage, and their own records have the known errors."], "members": [{"member": "1", "note": "1s of C in C4H13N2OTi, bonded to 3 H and N; its sort is unchecked against measurements", "r²SCAN": 290.8, "HSE06": 290.82, "PBEsol": 290.79}, {"member": "2", "note": "1s of C in C2H8NOTi, bonded to 3 H and N; its own record has a doubt; its sort is unchecked against measurements", "r²SCAN": 292.14, "HSE06": 292.25, "PBEsol": 292.03}], "agreement": {"margin": 0.1, "all methods": {"on_each_member's_sign": {"agree": 2, "disagree": 0}, "on_each_pair's_order": {"agree": 1, "disagree": 0}}, "HSE06 against r²SCAN": {"on_each_member's_sign": {"agree": 2, "disagree": 0}, "on_each_pair's_order": {"agree": 1, "disagree": 0}, "mean_difference": 0.065, "mean_absolute_difference_as_percent_of_the_mean_size": 0.0, "mean_absolute_difference_in_changes_between_members_as_percent_of_their_mean_size": 6.7}, "PBEsol against r²SCAN": {"on_each_member's_sign": {"agree": 2, "disagree": 0}, "on_each_pair's_order": {"agree": 1, "disagree": 0}, "mean_difference": -0.06, "mean_absolute_difference_as_percent_of_the_mean_size": 0.0, "mean_absolute_difference_in_changes_between_members_as_percent_of_their_mean_size": 7.5}}}, {"quantity": "shift from the substrate's own line, of a surface atom that the species has changed, in eV", "methods_and_checks": ["Plane-wave PAW DFT in VASP 6.6.1, as the difference of total energies with and without a core hole, corrected on a surface for the hole's periodic images. Each functional takes the same structure, which r²SCAN+rVV10 in our DFT code relaxed, mostly from a learned potential's proposal. Each element's binding energies are tied to one measured line, so the functionals' agreement on their size shows little, and it's their changes between members that test them. The runs have a frozen core, and on our test molecules r²SCAN's 2p shifts of Al, Si, P and S were on average 6 to 7% larger than all-electron PySCF's, by up to 0.6 eV, and some metals' were off by as large a share or more. A small shift whose initial- and final-state parts nearly cancel can be off by a larger one. A member with unlike atoms of an element gives the sort that its note names. Unless the quantity names an element, that atom can be of another element from one member to the next, as the one that binds comes first. Outside metals each face has its own zero, its vacuum level, so a change of binding energy between faces includes that of their potentials, and spectra wouldn't show it as it stands. Members can differ in their site and coverage, and their own records have the known errors."], "members": [{"member": "1", "note": "1s of surface O bonded to Ti, and to Ti of the species; its sort is unchecked against measurements", "r²SCAN": -0.34, "HSE06": -0.42, "PBEsol": -0.29}, {"member": "2", "note": "1s of surface O bonded to Ti, and to Ti of the species; its own record has a doubt; its sort is unchecked against measurements", "r²SCAN": 0.6, "HSE06": 0.56, "PBEsol": 0.59}], "agreement": {"margin": 0.1, "all methods": {"on_each_member's_sign": {"agree": 2, "disagree": 0}, "on_each_pair's_order": {"agree": 1, "disagree": 0}}, "HSE06 against r²SCAN": {"on_each_member's_sign": {"agree": 2, "disagree": 0}, "on_each_pair's_order": {"agree": 1, "disagree": 0}, "mean_difference": -0.06, "mean_absolute_difference_as_percent_of_the_mean_size": 12.8, "mean_absolute_difference_in_changes_between_members_as_percent_of_their_mean_size": 4.3}, "PBEsol against r²SCAN": {"on_each_member's_sign": {"agree": 2, "disagree": 0}, "on_each_pair's_order": {"agree": 1, "disagree": 0}, "mean_difference": 0.02, "mean_absolute_difference_as_percent_of_the_mean_size": 6.4, "mean_absolute_difference_in_changes_between_members_as_percent_of_their_mean_size": 6.4}}}]}